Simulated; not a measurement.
{"formula": "YCr6Ge6", "space_group": "Amm2", "property": "Bader charges", "method": {"name": "r²SCAN, with Bader's analysis of the density", "program": "our DFT code", "known_error": "In our tests on over 100 crystals, our DFT code's and VASP's mean charges of an element differed by 0.01 e in the median, and by about 0.3 e at most, in perchlorates, where our DFT code's match a calculation with all the electrons."}, "notes": ["Sites are numbered by element in the order of the structure's list, and are given only where an element's atoms differ by 0.05 e or more.", "A Bader charge is not an oxidation state: in a salt it's usually smaller, and in an alloy it also counts how the atoms share the space.", "Our own script averages the atoms' charges, and gives any maximum of the density on a bond between two like atoms of a non-metal or metalloid to those atoms.", "Electrons between the atoms, as in an electride, count as an atom's unless the density has a maximum there.", "The remaining notes are on the crystal's structure and ground state.", "r²SCAN can give a metal moments that are too large, or that the real one lacks, and can choose the wrong order.", "r²SCAN's large moments on Cr made several metals' volumes over 5% too large in our tests."], "caution": "The crystal's structure or ground state is in some doubt; see the notes after the results.", "values": {"mean_charges_e": {"Y": 1.64, "Cr": 0.5, "Ge": -0.78}, "charges_of_unlike_sites_e": {"Ge1": -0.64, "Ge2": -1.11, "Ge3": -0.58}, "mean_basin_volumes_Å3": {"Y": 14.8, "Cr": 12.2, "Ge": 19.6}}, "structure": {"cell": {"a": 8.286, "b": 9.375, "c": 5.294}, "sites": [["Y", "2a", 0, 0, 0], ["Cr", "4c", 0.2529, 0, 0.4799], ["Cr", "8f", 0.2509, 0.2437, 0.2622], ["Ge", "4c", 0.3474, 0, 0.9803], ["Ge", "4d", 0, 0.1621, 0.5073], ["Ge", "4e", 0.5, 0.1646, 0.5146]], "relaxed_in": "r²SCAN", "starting_structure": "a calculated one from the Materials Project"}, "ground_state": {"method": "r²SCAN", "program": "our DFT code", "energy_above_hull_meV_per_atom": 0, "magnetic_order": "antiferromagnetic"}, "notes_on_the_results": {"notes": ["The remaining notes are on the crystal's structure and ground state.", "The crystal's relaxation began in space group P6/mmm with 13 atoms in the primitive cell, and didn't keep that symmetry.", "A non-collinear magnetic order, of which none was calculated, is likely to be lower."]}, "run_times": {"this_property": ["Our DFT code, r²SCAN single point with Bader charges (26 atoms, 224 k-points, spin-polarised): 1.7 min on 16 vCPUs (AMD EPYC)."]}}